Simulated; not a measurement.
{"formula": "Be2TeSe", "space_group": "P-4m2", "property": "Raman spectrum", "method": {"name": "harmonic modes at Γ, from force constants, Born charges and Raman tensors by perturbation theory in r²SCAN, with Placzek's formula for a powder's areas at 532 nm and 300 K, off resonance", "program": "The DFT code, with our own scripts for the modes, their symmetries and their areas", "known_error": "In our tests on 40 insulators, half of 110 measured Raman lines were met within 1.4%, and nine in ten within 7%; the line of largest area was the one that is measured strongest in 8 of 10 crystals (whose spectra we took from memory), and no efficiency was set against a measured one."}, "notes": ["Strongest means of largest area. Widths aren't calculated, and a narrow line may stand taller.", "Only a few kinds of bond are examined in naming a mode's motion, so it may also stretch others.", "Polar modes are given at their transverse frequencies, with only the Raman area that is scattered within about 15 cm⁻¹ of those. Their longitudinal and oblique waves scatter at other frequencies, and are left out of the lines, the total and the shares.", "Stability away from Γ wasn't calculated.", "The values leave out spin–orbit coupling.", "The remaining notes are on the crystal's structure and ground state.", "The gap in r²SCAN is typically 20 to 30% too narrow, by our tests.", "With spin–orbit coupling a gap in r²SCAN is usually too narrow, so it needn't be nearer the real one than the gap without."], "caution": "Some of these results are doubtful; see the notes after them.", "values": {"lines_allowed_by_symmetry": 6, "strongest_line_cm-1": 481, "strongest_line_percent_of_area": 45, "strongest_line_efficiency_1e-9_per_cm_per_sr": 260, "total_efficiency_1e-9_per_cm_per_sr": 570, "lines": [{"frequency_cm-1": 122, "symmetry": "E", "area_percent_of_strongest": "<1", "kinetic_energy_and_motion": "Se 55%, Te 38%"}, {"frequency_cm-1": 190, "symmetry": "B2", "area_percent_of_strongest": 2, "kinetic_energy_and_motion": "Se 60%, Te 40%"}, {"frequency_cm-1": 400, "symmetry": "E", "area_percent_of_strongest": 22, "kinetic_energy_and_motion": "Be 92%; stretches Be–Se"}, {"frequency_cm-1": 471, "symmetry": "B2", "area_percent_of_strongest": 50, "kinetic_energy_and_motion": "Be 92%; stretches Be–Te and Be–Se"}, {"frequency_cm-1": 481, "symmetry": "E", "area_percent_of_strongest": 100, "kinetic_energy_and_motion": "Be 94%; stretches Be–Te"}, {"frequency_cm-1": 567, "symmetry": "A1", "area_percent_of_strongest": 46, "kinetic_energy_and_motion": "Be 100%; stretches Be–Te and Be–Se"}], "optical_modes_by_where_symmetry_allows_them": {"Raman": "A1", "Raman and infrared": "2B2 + 3E"}, "mean_electronic_permittivity": 6.28}, "structure": {"cell": {"a": 3.834, "c": 5.407}, "sites": [["Be", "2g", 0, 0.5, 0.2705], ["Te", "1a", 0, 0, 0], ["Se", "1c", 0.5, 0.5, 0.5]], "relaxed_in": "r²SCAN", "starting_structure": "a calculated one from the Open Quantum Materials Database"}, "ground_state": {"method": "r²SCAN", "program": "dft", "energy_above_hull_meV_per_atom": 42, "magnetic_order": "none"}, "notes_on_the_results": {"notes": ["With a least direct gap of only 2.29 eV in r²SCAN, the Raman strengths are rough, and in our test a gap of 1.2 eV gave ZnO the wrong strongest line. They grow fast as a gap narrows, so any error in the gap shows in them, and a laser of 2.33 eV that is near the real gap, or above it, gives other strengths, by resonance."]}, "run_times": {"this_property": ["r²SCAN DFPT Γ-point phonons, permittivity and Born charges with their ground state (4 atoms, 245 k-points, further k-points of its own for the field's response): 23 s on 4 vCPUs (AMD EPYC).", "r²SCAN DFPT Raman tensors and χ⁽²⁾ with their ground state (4 atoms, 180 k-points, 968-point k-mesh for the density and further k-points of its own for the field's response): 42 s on 16 vCPUs (AMD EPYC).", "Together these used 13 vCPU-minutes."]}}